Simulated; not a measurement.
{"formula": "Ta4AlC3", "space_group": "P6_3/mmc", "property": "the elastic constants, and the bulk, shear and Young's moduli", "method": {"name": "small strains, starting from the crystal as relaxed in BEEF-vdW", "program": "VASP 6.6.1", "run_in": "BEEF-vdW", "as_run": ["VASP strained the relaxed crystal, in BEEF-vdW."], "in_general": "The cell is strained slightly along each independent direction, its atoms are relaxed, and the elastic constants are read from the stresses, in the ground state's own method and magnetic order. The moduli are Hill's means for a dense polycrystal at 0 K. They say how a perfect crystal gives at first, and nothing of when it yields or breaks. Our DFT code, VASP or ABINIT gives the forces and stresses, and our own scripts fit the constants to them. Outside our DFT code they also relax the atoms, and they correct VASP's stress for its cutoff.", "caveats": ["Two forms have this group. This is β, with some Ta in trigonal prisms of C, and α is calculated apart."]}, "notes": ["VASP strained the relaxed crystal, in BEEF-vdW."], "values": {"bulk_modulus_in_GPa": 240, "shear_modulus_in_GPa": 149, "Young's_modulus_in_GPa": 371}, "structure": {"cell": {"a": 3.099, "c": 24.718}, "sites": [["Ta", "4f", "1/3", "2/3", 0.0547], ["Ta", "4f", "1/3", "2/3", 0.6593], ["Al", "2c", "1/3", "2/3", 0.25], ["C", "2a", 0, 0, 0], ["C", "4e", 0, 0, 0.1102]], "relaxed_in": "BEEF-vdW", "starting_structure": "a calculated one from the Materials Project"}, "notes_on_the_results": {"notes": ["Elastic constants in GPa (atoms relaxed under strains of about 2%, x along a and y in the plane of a and b): C₁₁ = 458, C₁₂ = 134, C₁₃ = 139, C₃₃ = 418, C₄₄ = 140.", "A polycrystal, by Hill's mean: bulk modulus 240 GPa, shear modulus 149 GPa, Young's modulus 371 GPa, Poisson's ratio 0.24."]}, "run_times": {"this_calculation": ["The learned potential PET-OMat, finite-difference Hessian to precondition DFT's relaxation, 4 runs (16 atoms): 7 to 9 s each on 4 vCPUs (AMD EPYC), summing to 31 s.", "VASP, BEEF-vdW relaxation in a fixed cell for the elastic constants, 4 runs (16 atoms, 1,083 k-points): from 16 min (3 steps) to 25 min (4 steps) on 32 vCPUs, summing to 83 min.", "Together these used 44 vCPU-hours."]}}